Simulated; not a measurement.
{"material": "Fe(110) on C-ended MoC(0001) (tungsten carbide structure)", "family": "metal films on conducting carbides and nitrides", "design": {"metal": "Fe(110)", "substrate": "MoC(0001):C"}, "interface": "Fe(110) on C-ended MoC(0001) (tungsten carbide structure)", "metal_structure": "bcc", "model": "A clean film on a clean face, at 0 K. It is strained to a common cell with at least six of its atoms to a layer, and never to a smaller one or a multiple of that, even where the two lattices match, so it usually meets the face at many different sites. The work of adhesion is the work to part them, or twice the metal's surface energy if that is less. The contact angle follows from it by the Young–Dupré equation.", "method": "r²SCAN+rVV10 with PAW at 450 eV, in the DFT code. The learned potential PET-MAD searched for the face's reconstruction and the film's placing, and DFT relaxed the lowest that it found, with the ceramic's lower half held and the film's outer layers rigid. There is no dipole correction. Each material's crystal and surface energy, and an insulator's band edges, were calculated once beforehand, and aren't among this design's timed runs.", "check_against_measurements": {"summary": "The work of adhesion was compared with published wetting, mostly read at second hand (Samsonov 1980, Xiao 1996, Nicholas 1998, Frage 2002, and others). Nearly all is of liquid drops, whose works were divided by 0.78, the median ratio of the liquids' measured tensions to the calculated surface energies. Only six pairs on these crystals were scored, too few for a verdict. Changes between Ag, Cu, Co and Ni on TiN were 0.89 J/m² off, against 1.68 for predicting none. The one change of substrate was 2.7 J/m² off, against a single doubtful angle for Co on ZrN, so the least change is supported only for a change of metal. On TiN and TiC, Ag, Cu, Co and Sn came out 0.5 to 1.2 J/m² too high. Pairs that reacted in the laboratory or were disputed were left out, though some are allowed here, such as Co on TiC. The angle was not scored, and the height is unchecked. Those six are all on the rock salt structure. Two that were found later, Cu on Mo₂C and Ag on Ti₂SnC, were missed by 0.1 and 0.2 J/m². The second was calculated to wet fully, so its value is just twice silver's surface energy. The other structures are unchecked, as are films of Sb, Bi and compounds.", "properties": {"work of adhesion": {"bar": "missed, with an error in a change of 1.30 J/m² where at most 0.45 was allowed, on 4 independent changes where 8 were needed", "least_change_taken_as_resolved": "1.5 J/m²"}}}, "known_limit": "The work to part is the strained film's, while the metal's surface energy is the unstrained one. The contact angle, the cap on the work of adhesion and any interface energy therefore mix the two, and may be biased where the strain changes the film's area by over 5%, as it does in this cell. The size of that bias wasn't calculated.", "warnings": ["This face's ending names its highest atoms, or an ionic crystal's highest cation, which needn't make up its whole outer plane.", "PET-MAD has no spin and distorts iron films, so this placing is little better than random. A defect left in the film can lower the work by about 0.25 J/m².", "The pair was screened for reactions by a potential with no spin, which can miss this metal's."], "caution": "Some of these results are doubtful; see the notes after them.", "work_of_adhesion_J_per_m2": 5.68, "work_to_part_J_per_m2": 6.72, "work_to_part_before_sides_relax_J_per_m2": 8.36, "work_to_part_by_PET_MAD_J_per_m2": 8.49, "given_back_as_sides_relax_J_per_m2": {"film": 0.59, "ceramic": 1.05}, "contact_angle_degrees": 0, "metal_surface_energy_J_per_m2": 2.84, "ceramic_surface_energy_mean_of_both_faces_J_per_m2": 5.04, "first_layer_above_highest_ceramic_atom_angstrom": 1.24, "first_layer_to_nearest_ceramic_atom": {"Fe–Mo": {"least_angstrom": 2.67, "mean_angstrom": 2.78, "film_atoms": 6, "film_atoms_near_the_least": 6, "near_means_within_angstrom": 0.35}, "Fe–C": {"least_angstrom": 1.9, "mean_angstrom": 1.94, "film_atoms": 6, "film_atoms_near_the_least": 6, "near_means_within_angstrom": 0.35}}, "in_the_top_angstrom_of_a_cell_of_the_bare_face": "1 C", "area_angstrom2": 36.6, "film_principal_strains": [0.039, 0.018], "angle_as_laid_between_film_shortest_in_plane_bond_and_face_shortest_repeat_degrees": 19.1, "k_mesh": [5, 4, 1], "crystals": ["MoC is indexed in P-6m2, with a = 2.906 Å, c = 2.815 Å, as DFT relaxed it. It started from the Materials Project's entry mp-2305, which PET-MAD relaxed first."], "structure_relaxed_by_PET_MAD": {"cell_angstrom": [[0.0, 5.033, 0.0], [-7.265, 2.517, 0.0], [0.0, 0.0, 24.728]], "elements": ["Mo", "Mo", "Mo", "Mo", "Mo", "C", "C", "C", "C", "C", "Mo", "Mo", "Mo", "Mo", "Mo", "C", "C", "C", "C", "C", "Mo", "Mo", "Mo", "Mo", "Mo", "C", "C", "C", "C", "C", "Fe", "Fe", "Fe", "Fe", "Fe", "Fe", "Fe", "Fe", "Fe", "Fe", "Fe", "Fe", "Fe", "Fe", "Fe", "Fe", "Fe", "Fe", "Fe", "Fe", "Fe", "Fe", "Fe", "Fe"], "positions_angstrom": [[-4.359, 2.517, 5.5], [-5.812, 5.034, 5.5], [-7.265, 2.517, 5.5], [-1.453, 2.517, 5.5], [-2.906, 5.034, 5.5], [-4.359, 4.194, 6.826], [-5.812, 6.711, 6.826], [-7.265, 4.194, 6.826], [-1.453, 4.194, 6.826], [-2.906, 1.678, 6.826], [-4.359, 2.517, 8.279], [-5.812, 5.033, 8.279], [0.0, 0.0, 8.279], [-1.453, 2.517, 8.279], [-2.906, 5.033, 8.279], [-4.38, 4.205, 9.675], [-5.814, 6.72, 9.697], [0.009, 1.666, 9.718], [-1.443, 4.187, 9.695], [-2.904, 1.677, 9.678], [-4.347, 2.516, 11.116], [-5.846, 5.07, 11.151], [-7.275, 7.559, 11.139], [-1.451, 2.491, 11.11], [-2.911, 5.015, 11.081], [-4.371, 4.253, 12.381], [-5.692, 6.824, 12.489], [-7.307, 4.278, 12.722], [-1.583, 4.083, 12.485], [-2.827, 1.608, 12.478], [-10.395, 12.048, 13.698], [-11.35, 9.314, 13.819], [-8.844, 10.111, 13.722], [-8.173, 7.854, 13.651], [-12.972, 11.121, 13.492], [-13.745, 13.43, 13.838], [-12.148, 12.676, 15.365], [-12.897, 9.869, 15.577], [-10.476, 10.677, 15.55], [-9.701, 8.506, 15.385], [-7.308, 9.285, 15.414], [-8.038, 6.488, 15.56], [-11.428, 11.624, 17.209], [-11.428, 9.108, 17.209], [-9.006, 9.946, 17.209], [-9.006, 7.43, 17.209], [-13.85, 10.785, 17.209], [-13.85, 13.302, 17.209], [-12.639, 12.463, 19.228], [-12.639, 9.946, 19.228], [-10.217, 10.785, 19.228], [-10.217, 8.269, 19.228], [-7.795, 9.108, 19.228], [-7.795, 6.591, 19.228]]}, "structure_relaxed_by_DFT": {"cell_angstrom": [[0.0, 5.033, 0.0], [-7.265, 2.517, 0.0], [0.0, 0.0, 24.728]], "elements": ["Mo", "Mo", "Mo", "Mo", "Mo", "C", "C", "C", "C", "C", "Mo", "Mo", "Mo", "Mo", "Mo", "C", "C", "C", "C", "C", "Mo", "Mo", "Mo", "Mo", "Mo", "C", "C", "C", "C", "C", "Fe", "Fe", "Fe", "Fe", "Fe", "Fe", "Fe", "Fe", "Fe", "Fe", "Fe", "Fe", "Fe", "Fe", "Fe", "Fe", "Fe", "Fe", "Fe", "Fe", "Fe", "Fe", "Fe", "Fe"], "positions_angstrom": [[-4.359, 2.517, 5.5], [-5.812, 5.034, 5.5], [-7.265, 2.517, 5.5], [-1.453, 2.517, 5.5], [-2.906, 5.034, 5.5], [-4.359, 4.194, 6.826], [-5.812, 6.711, 6.826], [-7.265, 4.194, 6.826], [-1.453, 4.194, 6.826], [-2.906, 1.678, 6.826], [-4.359, 2.517, 8.279], [-5.812, 5.033, 8.279], [0.0, 0.0, 8.279], [-1.453, 2.517, 8.279], [-2.906, 5.033, 8.279], [-4.372, 4.197, 9.643], [-5.823, 6.712, 9.658], [-0.003, 1.67, 9.665], [-1.446, 4.186, 9.658], [-2.906, 1.676, 9.645], [-4.352, 2.515, 11.097], [-5.828, 5.044, 11.123], [-7.271, 7.553, 11.132], [-1.451, 2.506, 11.106], [-2.894, 5.026, 11.082], [-4.31, 4.227, 12.315], [-5.744, 6.763, 12.401], [-7.286, 4.212, 12.485], [-1.486, 4.147, 12.448], [-2.882, 1.656, 12.376], [-10.306, 12.126, 13.718], [-11.5, 9.171, 13.772], [-9.022, 10.037, 13.763], [-7.942, 7.858, 13.786], [-12.844, 11.125, 13.575], [-13.948, 13.314, 13.754], [-12.577, 12.466, 15.722], [-12.786, 9.92, 15.775], [-10.346, 10.771, 15.769], [-10.148, 8.311, 15.782], [-7.738, 9.133, 15.812], [-7.919, 6.556, 15.821], [-11.479, 11.599, 17.766], [-11.479, 9.083, 17.766], [-9.058, 9.921, 17.766], [-9.058, 7.405, 17.766], [-13.901, 10.76, 17.766], [-13.901, 13.277, 17.766], [-12.69, 12.438, 19.784], [-12.69, 9.922, 19.784], [-10.268, 10.76, 19.784], [-10.268, 8.244, 19.784], [-7.847, 9.083, 19.784], [-7.847, 6.566, 19.784]]}, "work_of_adhesion_is_capped": "The calculated work to part is larger than the metal's own work of cohesion, so the work of adhesion is the latter. The work to part is the interface's, and a margin of under about 0.1 J/m² doesn't settle which would break first.", "notes_on_the_results": {"warnings": ["The first layer's atoms have moved sideways against one another by 0.6 Å in rms, so that layer has turned or rearranged under the rest of the film, and the results are for that structure. In PET-MAD this placing takes 8.49 J/m² to part, against a median of 8.41 for all 16.", "The ceramic's top, from which the height is taken, is at its highest C, and 0.26 Å above the bare face's. Of the atoms in its outer 1 Å, 4 of 5 C have risen by 0.15 to 0.26 Å. The rest have kept their heights within 0.1 Å."]}, "run_times": ["search of a film's placings with PET-MAD (54 atoms): 87 s on 16 vCPUs (AMD EPYC).", "r²SCAN+rVV10 relaxation of a slab, 5 runs (24 to 54 atoms): 48 to 1,366 s each on 16 vCPUs (AMD EPYC, Intel Xeon)."]}